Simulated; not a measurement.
{"series": "Crystals in Fm-3m with 1 Sc, 1 Sn and 2 X in the primitive cell: Hall coefficients", "what_changes": "the element X, and at times its site or the structure's type", "about": "These values are gathered from the members' own records, and the series may have further members that aren't given here. A pair of members is compared in the methods that have both. The methods disagree on it if two put it in opposite orders, each by more than any stated margin, and it's otherwise too close to tell if one is within that margin. Signs are counted likewise. A percentage is null where the mean size is within the margin. Agreement between methods doesn't show that they're right.", "quantities": [{"quantity": "the mean weak-field Hall coefficient at 295 K, for equal mean free paths, in 1e-10 m³/C", "methods_and_checks": ["Plane-wave PAW DFT, on perfect crystals at zero pressure, some of which may really be disordered, or stable only at another pressure or temperature. The main method is r²SCAN. Every method takes the main one's 0 K lattice. The transport is semiclassical, and the scattering isn't calculated: all states are assumed to have equal paths. The mean is a third of the Hall tensor's trace, and is negative for electrons. Our Hall coefficients missed their lab check, which was fixed beforehand for equal paths. In 15 nonmagnetic compounds at room temperature, two of them silicides and none an aluminide, the main method's differed from the measured ones by a median 59%, with one sign wrong, and 5 of 14 elements' signs were wrong too. For equal times the compounds' differed by 57%, with no sign wrong. With the phonons' own scattering they differed by 39%, with no sign wrong, in the 14 that gave a value. Most of the measurements are of films or were read off figures, and three doubtful ones were left out. Other studies of three of our worst misses, which we looked for only afterwards, differ from those used by up to tenfold and lie nearer to ours, so these figures may overstate our errors up to twofold."], "members": [{"member": "ScNi2Sn (Fm-3m)", "note": "In HSE06 the program warned of a possible lower state, with a gap or unpaired spins, though true metals can get that warning too. None was searched for.", "r²SCAN": 2.02, "PBEsol": 1.2, "LAK": 2.6, "HSE06": 3.55, "r²SCAN with spin–orbit coupling": 2.04}, {"member": "ScPd2Sn (Fm-3m)", "r²SCAN": 3.83, "PBEsol": 3.92, "LAK": 3.78, "HSE06": 3.57, "r²SCAN with spin–orbit coupling": 3.77}, {"member": "ScPt2Sn (Fm-3m)", "note": "Its lattice has imaginary harmonic phonons at 295 K in r²SCAN, PBEsol and RPBE, of up to 6i meV. Whether the real crystal keeps this structure wasn't calculated. In r²SCAN the program warned that its phonons hadn't converged with their meshes. In r²SCAN its bands' parts of the mean Hall coefficient for equal paths nearly cancel, so unequal scattering could change even its sign.", "r²SCAN": 0.129, "PBEsol": 0.091, "LAK": 0.201, "HSE06": 0.427, "r²SCAN with spin–orbit coupling": 0.067}], "agreement": {"margin": 0.05, "all methods": {"on_each_member's_sign": {"agree": 3, "disagree": 0}, "on_each_pair's_order": {"agree": 2, "disagree": 0, "too_close_to_tell": 1}}, "PBEsol against r²SCAN": {"on_each_member's_sign": {"agree": 3, "disagree": 0}, "on_each_pair's_order": {"agree": 3, "disagree": 0}, "mean_difference": -0.256, "mean_absolute_difference_as_percent_of_the_mean_size": 15.9, "mean_absolute_difference_in_changes_between_members_as_percent_of_their_mean_size": 24.6}, "LAK against r²SCAN": {"on_each_member's_sign": {"agree": 3, "disagree": 0}, "on_each_pair's_order": {"agree": 3, "disagree": 0}, "mean_difference": 0.201, "mean_absolute_difference_as_percent_of_the_mean_size": 11.7, "mean_absolute_difference_in_changes_between_members_as_percent_of_their_mean_size": 17.0}, "HSE06 against r²SCAN": {"on_each_member's_sign": {"agree": 3, "disagree": 0}, "on_each_pair's_order": {"agree": 2, "disagree": 0, "too_close_to_tell": 1}, "mean_difference": 0.523, "mean_absolute_difference_as_percent_of_the_mean_size": 34.9, "mean_absolute_difference_in_changes_between_members_as_percent_of_their_mean_size": 48.4}, "r²SCAN with spin–orbit coupling against r²SCAN": {"on_each_member's_sign": {"agree": 3, "disagree": 0}, "on_each_pair's_order": {"agree": 3, "disagree": 0}, "mean_difference": -0.034, "mean_absolute_difference_as_percent_of_the_mean_size": 2.4, "mean_absolute_difference_in_changes_between_members_as_percent_of_their_mean_size": 2.2}}}, {"quantity": "the mean weak-field Hall coefficient at 295 K, for equal relaxation times, in 1e-10 m³/C", "methods_and_checks": ["Plane-wave PAW DFT, on perfect crystals at zero pressure, some of which may really be disordered, or stable only at another pressure or temperature. The main method is r²SCAN. Every method takes the main one's 0 K lattice. The transport is semiclassical, and the scattering isn't calculated: all states are assumed to have equal times. The mean is a third of the Hall tensor's trace, and is negative for electrons. Our Hall coefficients missed their lab check, which was fixed beforehand for equal paths. In 15 nonmagnetic compounds at room temperature, two of them silicides and none an aluminide, the main method's differed from the measured ones by a median 59%, with one sign wrong, and 5 of 14 elements' signs were wrong too. For equal times the compounds' differed by 57%, with no sign wrong. With the phonons' own scattering they differed by 39%, with no sign wrong, in the 14 that gave a value. Most of the measurements are of films or were read off figures, and three doubtful ones were left out. Other studies of three of our worst misses, which we looked for only afterwards, differ from those used by up to tenfold and lie nearer to ours, so these figures may overstate our errors up to twofold."], "members": [{"member": "ScNi2Sn (Fm-3m)", "note": "In HSE06 the program warned of a possible lower state, with a gap or unpaired spins, though true metals can get that warning too. None was searched for.", "r²SCAN": 3.42, "PBEsol": 3.01, "LAK": 3.41, "HSE06": 3.48, "r²SCAN with spin–orbit coupling": 3.46}, {"member": "ScPd2Sn (Fm-3m)", "r²SCAN": 3.63, "PBEsol": 3.83, "LAK": 3.53, "HSE06": 3.11, "r²SCAN with spin–orbit coupling": 3.52}, {"member": "ScPt2Sn (Fm-3m)", "note": "Its lattice has imaginary harmonic phonons at 295 K in r²SCAN, PBEsol and RPBE, of up to 6i meV. Whether the real crystal keeps this structure wasn't calculated. In r²SCAN the program warned that its phonons hadn't converged with their meshes. In r²SCAN its bands' parts of the mean Hall coefficient for equal paths nearly cancel, so unequal scattering could change even its sign.", "r²SCAN": 0.9, "PBEsol": 0.982, "LAK": 0.752, "HSE06": 1.68, "r²SCAN with spin–orbit coupling": 0.776}], "agreement": {"margin": 0.05, "all methods": {"on_each_member's_sign": {"agree": 3, "disagree": 0}, "on_each_pair's_order": {"agree": 2, "disagree": 1}}, "PBEsol against r²SCAN": {"on_each_member's_sign": {"agree": 3, "disagree": 0}, "on_each_pair's_order": {"agree": 3, "disagree": 0}, "mean_difference": -0.0427, "mean_absolute_difference_as_percent_of_the_mean_size": 8.7, "mean_absolute_difference_in_changes_between_members_as_percent_of_their_mean_size": 22.3}, "LAK against r²SCAN": {"on_each_member's_sign": {"agree": 3, "disagree": 0}, "on_each_pair's_order": {"agree": 3, "disagree": 0}, "mean_difference": -0.086, "mean_absolute_difference_as_percent_of_the_mean_size": 3.2, "mean_absolute_difference_in_changes_between_members_as_percent_of_their_mean_size": 5.1}, "HSE06 against r²SCAN": {"on_each_member's_sign": {"agree": 3, "disagree": 0}, "on_each_pair's_order": {"agree": 2, "disagree": 1}, "mean_difference": 0.107, "mean_absolute_difference_as_percent_of_the_mean_size": 17.1, "mean_absolute_difference_in_changes_between_members_as_percent_of_their_mean_size": 47.6}, "r²SCAN with spin–orbit coupling against r²SCAN": {"on_each_member's_sign": {"agree": 3, "disagree": 0}, "on_each_pair's_order": {"agree": 3, "disagree": 0}, "mean_difference": -0.0647, "mean_absolute_difference_as_percent_of_the_mean_size": 3.4, "mean_absolute_difference_in_changes_between_members_as_percent_of_their_mean_size": 6.0}}}, {"quantity": "the mean weak-field Hall coefficient at 295 K, for the phonons' own scattering, in 1e-10 m³/C", "methods_and_checks": ["Plane-wave PAW DFT, on perfect crystals at zero pressure, some of which may really be disordered, or stable only at another pressure or temperature. The main method is r²SCAN. The linearised Boltzmann equation was solved at 295 K, at each functional's own 0 K lattice and without spin–orbit coupling, with harmonic phonons and their couplings from density-functional perturbation theory. It leaves out thermal expansion, anharmonicity, defects and all other scattering. The mean is a third of the Hall tensor's trace, and is negative for electrons. Our Hall coefficients missed their lab check, which was fixed beforehand for equal paths. In 15 nonmagnetic compounds at room temperature, two of them silicides and none an aluminide, the main method's differed from the measured ones by a median 59%, with one sign wrong, and 5 of 14 elements' signs were wrong too. For equal times the compounds' differed by 57%, with no sign wrong. With the phonons' own scattering they differed by 39%, with no sign wrong, in the 14 that gave a value. Most of the measurements are of films or were read off figures, and three doubtful ones were left out. Other studies of three of our worst misses, which we looked for only afterwards, differ from those used by up to tenfold and lie nearer to ours, so these figures may overstate our errors up to twofold."], "members": [{"member": "ScNi2Sn (Fm-3m)", "note": "In HSE06 the program warned of a possible lower state, with a gap or unpaired spins, though true metals can get that warning too. None was searched for.", "r²SCAN": 5.93, "PBEsol": 4.49, "RPBE": 5.72}, {"member": "ScPd2Sn (Fm-3m)", "r²SCAN": 8.73, "PBEsol": 11.1, "RPBE": 7.33}, {"member": "ScPt2Sn (Fm-3m)", "note": "Its lattice has imaginary harmonic phonons at 295 K in r²SCAN, PBEsol and RPBE, of up to 6i meV. Whether the real crystal keeps this structure wasn't calculated. In r²SCAN the program warned that its phonons hadn't converged with their meshes. There's no value in r²SCAN, PBEsol and RPBE."}], "agreement": {"margin": 0.05, "all methods": {"on_each_member's_sign": {"agree": 2, "disagree": 0}, "on_each_pair's_order": {"agree": 1, "disagree": 0}}, "PBEsol against r²SCAN": {"on_each_member's_sign": {"agree": 2, "disagree": 0}, "on_each_pair's_order": {"agree": 1, "disagree": 0}, "mean_difference": 0.465, "mean_absolute_difference_as_percent_of_the_mean_size": 26.0, "mean_absolute_difference_in_changes_between_members_as_percent_of_their_mean_size": 136.1}, "RPBE against r²SCAN": {"on_each_member's_sign": {"agree": 2, "disagree": 0}, "on_each_pair's_order": {"agree": 1, "disagree": 0}, "mean_difference": -0.805, "mean_absolute_difference_as_percent_of_the_mean_size": 11.0, "mean_absolute_difference_in_changes_between_members_as_percent_of_their_mean_size": 42.5}}}, {"quantity": "the transverse magnetoresistance at 295 K, in 10 T and for a path of 10 nm, in %", "methods_and_checks": ["Plane-wave PAW DFT, on perfect crystals at zero pressure, some of which may really be disordered, or stable only at another pressure or temperature. The main method is r²SCAN. Every method takes the main one's 0 K lattice. The transport is semiclassical, and the scattering isn't calculated: all states are assumed to have equal paths. It's a mean over three axes at right angles, and has no lab check."], "members": [{"member": "ScNi2Sn (Fm-3m)", "note": "In HSE06 the program warned of a possible lower state, with a gap or unpaired spins, though true metals can get that warning too. None was searched for.", "r²SCAN": 1.4, "PBEsol": 1.5, "LAK": 1.1, "HSE06": 0.91, "r²SCAN with spin–orbit coupling": 1.3}, {"member": "ScPd2Sn (Fm-3m)", "r²SCAN": 1.1, "PBEsol": 1.2, "LAK": 0.97, "HSE06": 0.98, "r²SCAN with spin–orbit coupling": 0.97}, {"member": "ScPt2Sn (Fm-3m)", "note": "Its lattice has imaginary harmonic phonons at 295 K in r²SCAN, PBEsol and RPBE, of up to 6i meV. Whether the real crystal keeps this structure wasn't calculated. In r²SCAN the program warned that its phonons hadn't converged with their meshes.", "r²SCAN": 1.6, "PBEsol": 1.6, "LAK": 1.5, "HSE06": 1.7, "r²SCAN with spin–orbit coupling": 1.3}], "agreement": {"margin": 0.01, "all methods": {"on_each_member's_sign": {"agree": 3, "disagree": 0}, "on_each_pair's_order": {"agree": 1, "disagree": 1, "too_close_to_tell": 1}}, "PBEsol against r²SCAN": {"on_each_member's_sign": {"agree": 3, "disagree": 0}, "on_each_pair's_order": {"agree": 3, "disagree": 0}, "mean_difference": 0.0667, "mean_absolute_difference_as_percent_of_the_mean_size": 4.9, "mean_absolute_difference_in_changes_between_members_as_percent_of_their_mean_size": 20.0}, "LAK against r²SCAN": {"on_each_member's_sign": {"agree": 3, "disagree": 0}, "on_each_pair's_order": {"agree": 3, "disagree": 0}, "mean_difference": -0.177, "mean_absolute_difference_as_percent_of_the_mean_size": 12.9, "mean_absolute_difference_in_changes_between_members_as_percent_of_their_mean_size": 40.0}, "HSE06 against r²SCAN": {"on_each_member's_sign": {"agree": 3, "disagree": 0}, "on_each_pair's_order": {"agree": 2, "disagree": 1}, "mean_difference": -0.17, "mean_absolute_difference_as_percent_of_the_mean_size": 17.3, "mean_absolute_difference_in_changes_between_members_as_percent_of_their_mean_size": 118.0}, "r²SCAN with spin–orbit coupling against r²SCAN": {"on_each_member's_sign": {"agree": 3, "disagree": 0}, "on_each_pair's_order": {"agree": 2, "disagree": 0, "too_close_to_tell": 1}, "mean_difference": -0.177, "mean_absolute_difference_as_percent_of_the_mean_size": 12.9, "mean_absolute_difference_in_changes_between_members_as_percent_of_their_mean_size": 40.0}}}]}